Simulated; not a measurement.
{"material": "amorphous SiO₂/largely crystalline HfO₂ with an oxide layer of 50% In and 50% Sn", "family": "dipole layers between amorphous silica and largely crystalline hafnia", "design": {"dopant": "Sn", "codopant": "In", "share": 50}, "added_cations_1e14_per_cm2": {"In": 3.63, "Sn": 3.63}, "method": "Learned potentials made this structure. NEP89 quenched the two films, and PET-MAD relaxed them, and then, with every mass set to 25 u, melted the middle of the stack at 5000 K, held it at 3200 K for 4.5 ps, cooled it to 1400 K in 9 ps and then to 100 K, and relaxed it. r²SCAN at 500 eV (PAW, Γ point, dipole correction) then relaxed it for up to 12 steps, towards 0.12 eV/Å. Atoms tagged 0 stayed where the potentials put them, and those tagged 2 moved as one body. The undoped stacks' and crystalline oxides' values were calculated beforehand in the DFT code, with the same PAW files. A threshold shift is the vacuum step of a blank, which is the same stack with a layer of HfO₂, less this stack's.", "check_against_measurements": "This method missed its check: for six elements, differences between mean shifts were 0.32 V off, where 0.25 was allowed and predicting no change gives 0.44. That supports a large change's direction, and not its size. The other quantities are unchecked. No measured shift was compared for In. No measured shift was compared for Sn.", "limits": "There is no silicon channel, gate metal or fixed charge, and the layer was put at the interface by hand. The potentials have no explicit long-range electrostatics. PET-MAD's energies favour large dipoles more than r²SCAN's do, so it probably exaggerates differences between layers. The slab's free faces can set its gap. The melt's height is fixed by an assumed volume for each oxide, which the added thickness mostly repeats.", "note": "This is one small glass. Its step scatters from glass to glass by 0.6 to 1.2 V, depending on the layer, so only the mean of many is a prediction. A state's shares are as the DFT code divides it among the atoms, and another division would give other shares.", "zero_of_the_shifts": "The blank only adds HfO₂ to HfO₂, which should shift nothing, yet its vacuum step lies 0.26 ± 0.05 V from that of the stack with no layer, for an unknown cause. So the zero of these shifts is unsure by about that much, and those from the blank were mostly more negative than the measured ones. This layer's mean shift is negative from the blank and positive from the stack with no layer, so the calculation doesn't show which way it moves a threshold.", "threshold_shift_of_all_cells_V": {"mean": -0.106, "standard_error": 0.069, "cells": 125, "mean_from_the_stack_with_no_layer": 0.149}, "r2SCAN": {"vacuum_step_hafnia_less_silica_eV": -0.569, "slab_gap_eV": 0.609, "highest_filled_state_shares": {"Si": 0.0, "O": 0.95, "Hf": 0.05, "Sn": 0.0, "In": 0.0}, "lowest_empty_state_shares": {"Si": 0.02, "O": 0.53, "Hf": 0.01, "Sn": 0.4, "In": 0.03}, "threshold_shift_V": -1.283, "largest_force_left_eV_per_angstrom": 0.8, "dopants": {"In": {"effective_coordination_number": 4.83, "oxygen_bond_angstrom": 2.144, "share_of_its_oxygens_on_Si": 0.38, "share_of_its_oxygens_on_Hf": 0.62}, "Sn": {"effective_coordination_number": 5.14, "oxygen_bond_angstrom": 2.05, "share_of_its_oxygens_on_Si": 0.18, "share_of_its_oxygens_on_Hf": 0.71}}, "Si_O_Si_bridges": 42, "oxygens_on_one_Si": 12, "O_O_bonds": 0}, "structure_from_the_learned_potentials": {"cell_angstrom": [10.5, 10.5, 29.0], "elements": "Si Si Si O O O O O Si O O O O O O O O O Si O Si O O O Si O O O O O Si O Si O O Si Si O Si Si Si O O O Si O O O Si O O Si O Si Si O O O O O O O O Si O O O Si Si O Si Si Hf O O Hf Hf O Hf O O O O O O Hf O Hf O Hf Hf O O Hf Hf O O O O Hf O O Hf O O O O Hf Hf Hf O Hf O O O O O Hf O O O O O Hf O Hf Hf O Hf O O O Hf O Hf O O O O O Hf O O O O Sn In O O In Sn O O O O O O O O O O Sn In O In Sn", "tags": "1010001100100101101101001010101101011000111101100110110100011001010110001221222122211212222212121222111211211122111121211121212211112222212111211111111111111111111111", "positions_angstrom": [[3.671, 9.877, 12.735], [5.356, 6.507, 5.798], [5.526, 1.601, 9.132], [4.18, 5.397, 5.637], [1.628, 4.806, 5.566], [1.114, 8.47, 7.732], [4.852, 2.483, 10.293], [2.053, 10.006, 12.518], [8.049, 5.33, 6.01], [6.78, 2.412, 8.463], [8.289, 9.993, 14.472], [6.089, 2.103, 5.946], [2.906, 4.525, 7.861], [1.531, 2.924, 9.633], [0.042, 10.028, 5.934], [0.246, 9.337, 15.234], [6.724, 9.304, 11.836], [6.75, 5.894, 5.205], [3.126, 5.549, 9.094], [3.212, 0.042, 15.836], [1.043, 8.726, 6.14], [5.624, 8.082, 9.628], [2.514, 9.02, 5.581], [9.442, 9.755, 8.266], [0.35, 1.841, 9.449], [4.476, 9.098, 7.484], [4.144, 8.72, 13.814], [7.927, 3.803, 6.518], [3.169, 7.471, 16.324], [8.487, 1.21, 6.715], [9.232, 3.863, 10.662], [5.521, 4.033, 12.295], [0.017, 8.71, 8.89], [0.134, 4.096, 11.508], [3.513, 2.834, 5.924], [4.447, 3.819, 11.107], [9.602, 9.09, 14.085], [0.571, 7.324, 5.48], [4.574, 1.642, 6.297], [4.758, 7.742, 8.318], [9.727, 7.482, 18.849], [8.016, 3.812, 11.672], [5.989, 0.194, 9.737], [7.394, 4.536, 14.151], [0.358, 5.767, 5.919], [9.408, 2.522, 9.76], [0.535, 0.832, 10.709], [5.62, 6.753, 7.381], [9.351, 6.058, 8.444], [1.838, 5.48, 10.072], [8.953, 5.019, 9.582], [4.083, 9.208, 5.903], [4.394, 5.053, 10.012], [1.597, 4.046, 10.813], [9.804, 0.37, 7.137], [9.625, 7.42, 9.21], [4.896, 7.964, 5.179], [0.142, 5.61, 7.539], [4.504, 1.344, 7.902], [9.401, 7.485, 14.273], [2.918, 3.729, 11.71], [0.369, 1.413, 7.842], [4.37, 0.25, 5.48], [5.662, 9.37, 10.642], [9.456, 5.36, 5.183], [0.803, 8.944, 10.284], [3.315, 7.041, 8.485], [0.754, 9.957, 11.558], [6.977, 3.553, 12.886], [8.207, 6.273, 7.33], [3.06, 4.377, 6.238], [7.349, 2.369, 6.927], [6.383, 7.868, 18.328], [9.868, 5.256, 23.765], [6.372, 8.063, 23.82], [8.003, 10.33, 19.655], [1.122, 9.214, 23.389], [9.87, 0.006, 23.766], [8.119, 3.964, 23.394], [8.037, 3.987, 17.933], [1.12, 7.744, 21.999], [1.119, 5.22, 21.807], [2.869, 5.256, 23.76], [0.677, 1.052, 17.999], [7.959, 1.41, 18.375], [2.87, 1.38, 22.29], [0.333, 7.115, 17.731], [8.122, 9.213, 23.394], [6.367, 2.814, 23.821], [6.369, 1.377, 22.296], [1.12, 3.964, 23.389], [8.118, 2.493, 22.007], [6.471, 6.44, 20.132], [2.871, 6.63, 22.291], [8.076, 5.123, 19.701], [4.628, 10.47, 21.808], [2.936, 9.066, 19.981], [2.871, 8.066, 23.816], [4.626, 5.22, 21.809], [4.62, 3.964, 23.391], [2.972, 3.829, 20.036], [2.74, 6.441, 20.196], [1.257, 10.342, 19.621], [8.121, 7.743, 22.005], [3.131, 3.312, 15.988], [4.433, 0.741, 13.157], [8.119, 5.217, 21.81], [2.882, 7.697, 18.415], [1.299, 0.131, 16.265], [1.024, 3.518, 15.874], [4.623, 7.744, 22.002], [9.868, 1.378, 22.293], [0.763, 3.683, 17.843], [9.854, 1.06, 20.147], [6.116, 7.754, 16.151], [2.524, 5.576, 18.017], [8.119, 10.468, 21.811], [6.212, 2.636, 18.483], [6.37, 5.254, 23.768], [9.786, 8.996, 19.468], [1.704, 9.336, 17.872], [8.268, 6.862, 18.354], [1.118, 10.469, 21.807], [9.751, 2.439, 18.516], [9.873, 8.066, 23.817], [4.531, 10.43, 19.615], [4.624, 9.214, 23.391], [1.118, 2.493, 21.999], [1.398, 4.8, 19.6], [1.137, 1.729, 15.126], [6.285, 1.18, 20.171], [9.941, 6.44, 20.117], [6.372, 6.628, 22.294], [4.621, 2.495, 22.001], [9.869, 6.629, 22.292], [6.371, 0.004, 23.769], [2.872, 0.007, 23.759], [4.96, 4.164, 17.876], [2.868, 2.816, 23.815], [2.809, 1.054, 20.137], [4.547, 5.097, 19.645], [9.827, 3.891, 19.922], [9.87, 2.816, 23.818], [6.383, 3.937, 20.016], [10.051, 9.564, 12.578], [8.086, 3.699, 15.858], [4.476, 1.74, 15.906], [6.523, 2.462, 16.308], [4.769, 1.3, 18.069], [0.201, 6.674, 15.648], [3.619, 5.306, 16.347], [5.822, 0.052, 15.461], [4.588, 9.125, 17.946], [4.722, 6.713, 18.401], [6.319, 9.156, 19.899], [1.768, 5.358, 15.288], [4.15, 9.431, 11.231], [9.272, 2.124, 16.304], [7.709, 9.462, 17.778], [7.128, 2.081, 13.456], [9.788, 4.708, 15.589], [4.479, 8.949, 15.819], [6.481, 0.151, 13.359], [5.033, 5.371, 15.045], [7.749, 0.457, 16.306], [6.314, 6.694, 14.254]]}, "structure_after_r2SCAN": {"cell_angstrom": [10.5, 10.5, 29.0], "elements": "Si Si Si O O O O O Si O O O O O O O O O Si O Si O O O Si O O O O O Si O Si O O Si Si O Si Si Si O O O Si O O O Si O O Si O Si Si O O O O O O O O Si O O O Si Si O Si Si Hf O O Hf Hf O Hf O O O O O O Hf O Hf O Hf Hf O O Hf Hf O O O O Hf O O Hf O O O O Hf Hf Hf O Hf O O O O O Hf O O O O O Hf O Hf Hf O Hf O O O Hf O Hf O O O O O Hf O O O O Sn In O O In Sn O O O O O O O O O O Sn In O In Sn", "tags": "1010001100100101101101001010101101011000111101100110110100011001010110001221222122211212222212121222111211211122111121211121212211112222212111211111111111111111111111", "positions_angstrom": [[3.498, 10.065, 12.527], [5.356, 6.507, 5.798], [5.513, 1.635, 9.127], [4.18, 5.397, 5.637], [1.628, 4.806, 5.566], [1.114, 8.47, 7.732], [4.816, 2.54, 10.267], [1.858, 10.066, 12.508], [8.049, 5.33, 6.01], [6.78, 2.412, 8.463], [8.112, 10.419, 14.243], [6.089, 2.103, 5.946], [2.906, 4.525, 7.861], [1.438, 2.936, 9.623], [0.042, 10.028, 5.934], [-0.125, 9.195, 14.962], [6.484, 9.325, 11.936], [6.75, 5.894, 5.205], [3.052, 5.57, 9.071], [2.92, 0.322, 15.52], [1.043, 8.726, 6.14], [5.584, 8.109, 9.654], [2.514, 9.02, 5.581], [9.442, 9.755, 8.266], [0.266, 1.853, 9.425], [4.476, 9.098, 7.484], [4.085, 8.962, 13.581], [7.927, 3.803, 6.518], [2.992, 7.77, 15.983], [8.487, 1.21, 6.715], [9.147, 3.87, 10.608], [5.351, 4.194, 12.242], [0.017, 8.71, 8.89], [0.027, 4.104, 11.492], [3.513, 2.834, 5.924], [4.318, 3.856, 11.052], [9.134, 9.222, 13.866], [0.571, 7.324, 5.48], [4.574, 1.642, 6.297], [4.758, 7.742, 8.318], [9.499, 7.881, 18.551], [7.867, 3.899, 11.533], [5.998, 0.256, 9.804], [7.268, 4.987, 13.868], [0.358, 5.767, 5.919], [9.319, 2.531, 9.72], [0.373, 0.846, 10.694], [5.62, 6.753, 7.381], [9.351, 6.058, 8.444], [1.736, 5.498, 10.024], [8.91, 5.026, 9.55], [4.083, 9.208, 5.903], [4.305, 5.101, 10.003], [1.489, 4.076, 10.776], [9.804, 0.37, 7.137], [9.631, 7.418, 9.221], [4.896, 7.964, 5.179], [0.142, 5.61, 7.539], [4.504, 1.344, 7.902], [8.455, 7.698, 14.105], [2.804, 3.746, 11.672], [0.369, 1.413, 7.842], [4.37, 0.25, 5.48], [5.534, 9.418, 10.621], [9.456, 5.36, 5.183], [0.806, 8.951, 10.274], [3.315, 7.041, 8.485], [0.599, 9.969, 11.504], [6.826, 3.818, 12.744], [8.207, 6.273, 7.33], [3.06, 4.377, 6.238], [7.349, 2.369, 6.927], [6.179, 8.273, 18.113], [9.621, 5.694, 23.409], [6.124, 8.501, 23.464], [7.77, 10.779, 19.341], [0.875, 9.652, 23.033], [9.623, 0.444, 23.41], [7.872, 4.402, 23.038], [7.783, 4.431, 17.592], [0.873, 8.182, 21.642], [0.871, 5.658, 21.451], [2.622, 5.694, 23.404], [0.408, 1.31, 17.576], [7.748, 1.863, 18.048], [2.623, 1.818, 21.934], [0.2, 7.387, 17.567], [7.875, 9.651, 23.037], [6.12, 3.252, 23.465], [6.122, 1.815, 21.94], [0.872, 4.402, 23.032], [7.87, 2.931, 21.651], [6.296, 6.897, 19.764], [2.624, 7.068, 21.934], [7.847, 5.542, 19.37], [4.381, 10.908, 21.452], [2.701, 9.458, 19.614], [2.624, 8.504, 23.46], [4.378, 5.658, 21.453], [4.373, 4.402, 23.035], [2.713, 4.218, 19.683], [2.498, 6.835, 19.829], [1.011, 10.7, 19.276], [7.874, 8.181, 21.648], [2.972, 3.677, 15.509], [4.207, 0.986, 12.843], [7.872, 5.655, 21.454], [2.662, 8.046, 18.083], [0.992, 0.316, 15.886], [0.854, 3.789, 15.495], [4.375, 8.182, 21.646], [9.621, 1.816, 21.937], [0.636, 3.973, 17.452], [9.644, 1.47, 19.774], [6.038, 8.212, 15.821], [2.351, 5.921, 17.667], [7.872, 10.906, 21.455], [5.978, 3.05, 18.151], [6.122, 5.692, 23.411], [9.561, 9.405, 19.112], [1.452, 9.628, 17.494], [8.074, 7.284, 17.954], [0.871, 10.907, 21.45], [9.583, 2.804, 18.163], [9.626, 8.504, 23.46], [4.285, 10.84, 19.292], [4.376, 9.652, 23.035], [0.871, 2.931, 21.643], [1.151, 5.205, 19.248], [0.908, 1.956, 14.798], [6.044, 1.608, 19.8], [9.631, 6.852, 19.817], [6.124, 7.066, 21.938], [4.373, 2.933, 21.645], [9.622, 7.067, 21.936], [6.123, 0.442, 23.413], [2.624, 0.445, 23.403], [4.702, 4.563, 17.472], [2.621, 3.254, 23.458], [2.555, 1.449, 19.736], [4.272, 5.476, 19.308], [9.63, 4.315, 19.5], [9.623, 3.254, 23.462], [6.117, 4.379, 19.648], [9.812, 9.484, 12.413], [7.909, 4.074, 15.604], [4.203, 2.047, 15.63], [6.305, 2.871, 16.003], [4.53, 1.697, 17.726], [0.122, 6.962, 15.512], [3.492, 5.638, 16.02], [5.572, 0.413, 15.206], [4.384, 9.491, 17.613], [4.523, 7.09, 18.057], [6.087, 9.581, 19.614], [1.611, 5.674, 14.951], [3.966, 9.574, 11.04], [9.1, 2.509, 15.979], [7.45, 9.9, 17.484], [6.992, 2.396, 13.435], [9.627, 5.084, 15.264], [4.275, 9.288, 15.544], [6.237, 0.495, 13.148], [5.0, 5.875, 14.701], [7.48, 0.913, 16.046], [6.558, 7.0, 14.337]]}, "run_times": ["melt and quench of 2 cells with the learned potential PET-MAD, 64 runs (166 atoms): 2,500 to 6,075 s each on 4 vCPUs (AMD EPYC, Intel Xeon).", "r²SCAN relaxation, 127 runs (166 atoms): 131 to 1,155 s each on 16 vCPUs (AMD EPYC, Intel Xeon).", "HSE06 single point, 4 runs (166 atoms): 437 to 1,219 s each on 16 vCPUs (AMD EPYC, Intel Xeon)."]}